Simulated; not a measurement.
{"formula": "InCr(BO3)2", "space_group": "R-3", "property": "refractive index and optical absorption", "method": {"name": "r²SCAN+U by independent particles, moved to HSE06's gap, without excitons, local fields, phonons or spin–orbit coupling", "program": "dft", "known_error": "We have no test on magnets, and in our tests on 54 other crystals with direct gaps over 1.2 eV, it missed the refractive index measured below the gap by 3% on average."}, "notes": ["In a magnet one shift for all transitions is crude, and those within an ion's own shell, which colour many such crystals, are missing.", "Spin–orbit coupling, which is left out, may change the gap and this spectrum.", "The onsets share the error of HSE06's gap. In our tests on 44 magnetic insulators of 3d metals, HSE06 missed the measured gap, mostly an edge of absorption, by 0.7 eV on average, and was usually too wide.", "Coordinates of k are in the reciprocal axes of the conventional cell.", "The remaining notes are on the crystal's structure and ground state.", "In our tests on oxides, the gap in r²SCAN with a U missed measured ones by 0.5 eV on average, and was about as often too wide as too narrow.", "r²SCAN+U can choose the wrong magnetic order, or give one to a crystal that really has none."], "caution": "The crystal's structure or ground state is in some doubt; see the notes after the results.", "values": {"refractive_index_at_long_wavelengths": 1.87, "electronic_permittivity": 3.5, "refractive_index_at_589_nm": 1.9, "refractive_index_at_589_nm_by_polarisation": {"across c": 1.93, "along c": 1.83}, "birefringence_at_long_wavelengths": 0.092, "birefringence_at_589_nm": 0.098, "abbe_number": 45, "onset_of_direct_absorption_at_1_per_μm_eV": 5.12, "onset_above_band_gap_eV": 0.11, "onset_of_direct_absorption_at_10_per_μm_eV": 5.35, "direct_absorption_at_589_nm_per_μm": 0, "efficiency_of_an_ideal_solar_cell_0.5_μm_thick_by_direct_absorption_percent": 0.0}, "structure": {"cell": {"a": 4.711, "c": 14.91}, "sites": [["In", "3a", 0, 0, 0], ["Cr", "3b", 0, 0, 0.5], ["B", "6c", 0, 0, 0.2443], ["O", "18f", 0.0196, 0.3012, 0.2458]], "relaxed_in": "r²SCAN+U (U = 1 eV on Cr)", "starting_structure": "a calculated one, made by putting other elements into a structure from the Materials Project or the Crystallography Open Database and relaxing it with the learned potential PET-OMat"}, "ground_state": {"method": "r²SCAN+U", "program": "dft", "energy_above_hull_meV_per_atom": 0, "magnetic_order": "ferromagnetic", "kind_of_order_is_decided_in_this_method": false}, "notes_on_the_results": {"notes": ["Every transition is moved up by 1.50 eV, which makes the least direct gap 5.03 eV, as in HSE06. That is also its band gap, to within 0.02 eV.", "The transition across r²SCAN+U's least direct gap, at a point near k = (0.43, −0.23, 0.84), is forbidden or nearly so: its Kane energy 2|p|²/m is under 0.01 eV. The first transition at that point whose mean Kane energy is 1 eV or more lies 2.36 eV higher.", "The polarisations' onsets lie close together: their spread, from where one reaches 1 per μm to where all do, is 0.04 eV.", "Up to 12 eV, the mean ε₂, smoothed, has peaks of 1.2 at 5.6 eV, 3.8 at 8.1 eV and 3.6 at 11.8 eV.", "The remaining notes are on the crystal's structure and ground state.", "The magnetic order is undecided, since the lowest states are too close to rank with confidence.", "The gap depends on the order: in r²SCAN+U and on the same k-points, another state, with opposed spins and no net moment, has a gap that is 0.18 eV wider."]}, "run_times": {"this_property": ["HSE06 single point with band energies (10 atoms, 4×4×4 k-mesh, bands at 3 k-points, spin-polarised): 15 s on 16 vCPUs (AMD EPYC).", "r²SCAN+U single point with independent-particle optics, 2 runs (10 atoms, 8×8×8 k-mesh, spin-polarised): 15 s (1 k-point for the optics, 21 empty bands) and 1.7 min (30 empty bands) on 16 vCPUs (AMD EPYC).", "Together these used 35 vCPU-minutes."]}}